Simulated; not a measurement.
{"formula": "C6H10N18O4", "space_group": "P2_1/c", "property": "effective masses", "method": {"name": "r²SCAN+rVV10 without spin–orbit coupling or phonons, as the bare bands' conductivity masses, averaged over each edge's carriers at 300 K", "program": "The DFT code and BoltzTraP2 26.3.1"}, "notes": ["A carrier's mass is the harmonic mean over directions.", "The distance to the next band is the least at one k-point, among the states within 0.1 eV of the edge.", "A density-of-states mass gives the effective density of states at 300 K, and can lie under the conductivity mass where a band isn't parabolic.", "Values are capped at 50 mₑ. A heavier mass is only rough, and the interpolation's noise can make it far too light.", "Coordinates of k are in the reciprocal axes of the conventional cell.", "The remaining notes are on the crystal's structure and ground state.", "In a crystal of molecules, the gap in r²SCAN+rVV10 was typically 35 to 45% narrower than by G₀W₀ in our tests."], "caution": "Some of these results are doubtful; see the notes after them.", "values": {"electron_mass_mₑ": 18, "electron_masses_by_direction_mₑ": {"along b": 7.3, "at 2° from c": 35, "at 2° from the normal to the bc plane": "over 50"}, "electron_density_of_states_mass_mₑ": 15, "effective_density_of_conduction_states_at_300_K_per_cm3": 1.4e+21, "conduction_bottom_at": "near k = (0, 0.4, 0)", "distance_to_the_next_conduction_band_eV": 0.0, "hole_mass_mₑ": 5.5, "hole_masses_by_direction_mₑ": {"along b": 2.1, "at 25° from [10−1]": 16, "at 2° from [101]": "over 50"}, "hole_density_of_states_mass_mₑ": 7.8, "effective_density_of_valence_states_at_300_K_per_cm3": 5.4e+20, "valence_top_at": "near k = (0.4, 0, −0.43)", "distance_to_the_next_valence_band_eV": 0.0}, "structure": {"cell": {"a": 9.217, "b": 5.453, "c": 14.808, "beta": 100.77}, "sites": [["C", "4e", 0.0231, 0.0932, 0.4736], ["C", "4e", 0.0779, 0.5858, 0.1107], ["C", "4e", 0.2356, 0.1103, 0.009], ["H", "4e", 0.3166, 0.1025, 0.2174], ["H", "4e", 0.3132, 0.2201, 0.8082], ["H", "4e", 0.3926, 0.6165, 0.8575], ["H", "4e", 0.4722, 0.5931, 0.1154], ["H", "4e", 0.4775, 0.0988, 0.7082], ["O", "4e", 0.0235, 0.5614, 0.6773], ["O", "4e", 0.1986, 0.7085, 0.2519], ["N", "4e", 0.1008, 0.754, 0.1861], ["N", "4e", 0.145, 0.1973, 0.5269], ["N", "4e", 0.177, 0.0889, 0.6094], ["N", "4e", 0.2727, 0.0664, 0.9282], ["N", "4e", 0.2921, 0.5494, 0.5739], ["N", "4e", 0.3551, 0.6358, 0.4435], ["N", "4e", 0.3667, 0.7035, 0.5298], ["N", "4e", 0.3806, 0.1914, 0.271], ["N", "4e", 0.4591, 0.0058, 0.3301]], "relaxed_in": "r²SCAN+rVV10", "starting_structure": "a measured one from the Crystallography Open Database"}, "ground_state": {"method": "r²SCAN+rVV10", "program": "dft", "energy_above_hull_meV_per_atom": 483, "magnetic_order": "none"}, "notes_on_the_results": {"notes": ["Electrons, whose edge lies at a point near k = (0, 0.4, 0): 7.33 mₑ along b, 34.9 at 2° from c and 560 at 2° from the normal to the bc plane, with a harmonic mean of 18.0. Their density-of-states mass, with all bands and valleys, is 14.7 mₑ. At the edge's own wavevector, the next band lies 0.03 eV higher. Among the states within 0.1 eV of the edge, that vertical distance falls to zero.", "Holes, whose edge lies at a point near k = (0.4, 0, −0.43): 2.12 mₑ along b, 15.7 at 25° from [10−1] and 120 at 2° from [101], with a harmonic mean of 5.51. Their density-of-states mass, with all bands and valleys, is 7.75 mₑ. At the edge's own wavevector, the next band lies 0.02 eV lower. Among the states within 0.1 eV of the edge, that vertical distance falls to zero.", "HSE06 puts the valence top at zone-boundary point k = (0.5, 0, 0), so the holes' masses may differ from these."], "on_the_method": {"known_error": "We have no test on crystals of molecules or on bands as narrow as its electrons' and holes', whose masses depend strongly on the functional, and whose real carriers often hop as small polarons."}}, "run_times": {"this_property": ["r²SCAN+rVV10 single point with band energies, 6 runs (76 atoms, 18 k-points): from 12 s (bands at 2 k-points) to 4.5 min (bands at 320 k-points) on 16 vCPUs (Intel Xeon), summing to 9.6 min.", "BoltzTraP2, band interpolation and Boltzmann transport (76 atoms, 8 bands, 180 irreducible k-points): 3 s on 4 vCPUs (Intel Xeon).", "Together these used 2.6 vCPU-hours."]}}